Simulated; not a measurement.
{"step": "MoO(OH)Br2* + H* → MoOBr2* + H2O*", "face": "tetragonal MoSi₂(112)", "about": "Part of a network of reactions for the thermal atomic layer deposition of MoSi2 on itself. The slab was cut from the crystal at rev-vdW-DF2's lattice (a = 3.215, c = 7.867 Å), and is 8.3 Å thick, with its lowest 57% of atoms held and Si outermost. In rev-vdW-DF2 it had the lowest surface energy of 19 endings of 9 low-index faces that aren't polar, each in its smallest cell, at chemical potentials midway between those of the film's equilibria with its two neighbouring solids. In rev-vdW-DF2's tests of this slab with Cl, CO and an adatom, a finer k-mesh than the energies' moved an energy of adsorption by up to 0.02 eV (1.8%), a wider cell (where the site was the same) by 0.03 eV (2.3%), and more held layers by 0.09 eV (7.4%), where the percentages are of those energies' mean size. Its outer atoms shift off their symmetric places, in patterns that lie within 0.02 eV a cell of one another. The film is taken to be this form of the crystal, though it may grow in another, or be amorphous.", "method": "Plane-wave PAW DFT in our DFT code. rev-vdW-DF2 made the structures and vibrations, from starts that learned potentials proposed, and r²SCAN+rVV10, optB88-vdW and RPBE are single points on those structures. optB88-vdW is close kin to rev-vdW-DF2, so their agreement shows little, and RPBE has no dispersion, so it binds large fragments too weakly. A star marks what is adsorbed. Each fragment is alone in its cell on a clean face, where a film that grows is crowded and rough. Energies are electronic, with no zero-point energy unless they say so. The slab is Mo24Si60, with its lowest 48 atoms held, in a cell of 1.24 nm² by 25 Å, with a dipole correction. Its k-mesh is 2×2 shifted for structures and 3×3 for energies, which are extrapolated from a Gaussian smearing of 0.2 eV. Each energy had a search for lower electronic states. rev-vdW-DF2's also tested for a magnet, and the other methods have spin only where it found one. Wavenumbers are with the slab held still, so by the reduced mass the stretch of a bond to one of its atoms is too low, by up to about half where that atom is much the lighter. Reactants and products are each at their lowest found, and apart, from runs that aren't among those timed here. Atoms count as bonded within 1.22 times the sum of their covalent radii plus 0.1 Å, and hollows of different stacking aren't told apart.", "search": "The learned potential PET-MAD began 36 scans and 80 guesses with the bonds half made, and refined the lowest. Another learned potential climbed from 32 copies of the lowest tops. A second search began from a low pose of MoO(OH)Br2* that DFT had relaxed. DFT tried 6 of the lowest paths, and a lower one may exist. Moves between sites and conformers are taken to be faster than the step. One calculator jumped between all these structures, which is the likely cause of any warning on its trajectory's energy.", "known_errors": ["Against 15 barriers of small molecules on Ru, Rh, Ir and NiAl, derived from measurements (three are those of functionals that match molecular beams, one of them RPBE), the mean absolute error was 0.41 eV (46% of the mean size) in rev-vdW-DF2, 0.50 (55%) in r²SCAN+rVV10, 0.35 (39%) in optB88-vdW and 0.16 (18%) in RPBE. On average rev-vdW-DF2 put the 7 from the gas 0.56 eV (77%) too low, the 5 splittings on the surface 0.29 eV (31%) too low and the 3 recombinations 0.28 eV (22%) too high. In rev-vdW-DF2, 29 differences between them of over 0.2 eV (0.87 on average) were 58% off, and 86% had the right sign. So rev-vdW-DF2 missed our pass mark (0.2 eV and 25%, with differences under 50% off and 85% right in sign). RPBE met it. Trends between faces are barely tested. No measured case had a halogen, a precursor or a large ligand, or was on Mo or a silicide.", "In all 26 whole reactions that were checked against tabulated enthalpies (of metal halides, carbonyls and RuO₄), all four methods put the way from the gaseous precursor to the film too far uphill, by a mean 1.6 to 1.9 eV a molecule (47% to 57% of the mean size). Their spread doesn't show this error, and how it's shared among the steps is unknown.", "A random 162 steps were searched again on PET-MAD alone, about three times as hard and from another seed. In rev-vdW-DF2 its top was over 0.1 eV lower (about 14% of a typical barrier) in 24, and that much higher in 11. Only 10 of the lower ones were converged saddles that lead to the products, and those were at most 0.5 eV lower.", "As a test of the program alone, VASP made r²SCAN+rVV10 single points on the same structures for 1099 steps of smaller fragments without spin. Its barriers differed from our DFT code's by a mean 0.004 eV (0.6% of their mean size), and by at most 0.03."], "outcome": "On the lowest proposed path DFT couldn't converge this step's saddle, so the barrier is only an estimate, which may be too high or too low. The top is no stationary point: DFT relaxed it with its reacting coordinates held where PET-MAD's path was highest, and with springs on any other bond within the adsorbate that was about to part. ", "reaction_energy_eV": {"rev-vdW-DF2": 0.8, "r²SCAN+rVV10": 0.81, "optB88-vdW": 0.91, "RPBE": 0.57, "range": "0.34 eV, 44% of their mean size (0.11 eV without RPBE)", "signs": "agree"}, "in_rev-vdW-DF2": {"apart": {"MoO(OH)Br2*": "Mo to 2 Mo and 5 Si; Br to 1 Si; O to 1 Si; O to 1 Mo and 1 Si", "H*": "H to 1 Si", "MoOBr2*": "Mo to 2 Mo and 4 Si; Br to 1 Si; O to 1 Mo and 1 Si", "H2O*": "O to 1 Si"}, "at_the_top": {"bonds_to_the_slab_Å": {"Mo1–Si(s)": [2.47, 2.48, 2.49, 2.57, 2.66], "Mo1–Mo(s)": [2.84, 3.31], "Br3–Si(s)": [2.38], "O4–Si(s)": [1.72], "O6–Si(s)": [1.77, 1.81], "O6–Mo(s)": [2.27], "H7–Si(s)": [1.73], "H7–Mo(s)": [2.09]}, "own_bonds_Å": {"Mo1–Br2": 2.57, "Mo1–Br3": 2.78, "Mo1–O6": 2.43}, "bader_charge_e": -3.12, "bader_charges_e": {"Mo1": 0.5, "Br2": -0.54, "Br3": -0.55, "O4": -1.35, "H5": 0.57, "O6": -1.52, "H7": -0.24}, "work_function_eV": {"clean": 4.58, "with_it": 4.9}, "d_band_centre_of_the_bonded_atoms_when_clean_eV": -0.28, "largest_move_of_a_slab_atom_Å": 0.7, "wavenumbers_cm-1": "397i 42 49 57 85 117 141 158 195 214 257 271 314 371 393 436 536 731 791 1042 3458", "structure_Å": "Mo1 0.00 0.00 0.67; Br2 1.47 -0.30 2.76; Br3 -2.07 0.62 2.42; O4 0.93 -3.48 1.58; H5 1.14 -3.09 2.46; O6 0.76 2.30 0.55; H7 0.62 -4.46 0.54; Si(s) 0.09 -0.36 -1.79; Mo(s) 2.49 -1.16 -1.17; Mo(s) -0.70 2.04 -1.17; Si(s) 1.87 1.22 -0.40; Si(s) -1.54 -1.87 -0.42; Si(s) 0.75 -2.34 0.31; Si(s) -2.44 0.52 0.07; Si(s) 0.78 4.02 0.10; Mo(s) -0.66 -4.34 -1.11; Si(s) 1.70 -5.30 -0.51"}}, "notes": ["Another path has a saddle in rev-vdW-DF2, at +0.80 eV from this top.", "Past the top further bonds part, to give MoBr2* + H2O* + O*, so the path doesn't end at the equation's products, and any backward rate follows only from detailed balance."], "doubts": ["Some of these results are doubtful; see the notes after them."], "notes_on_the_results": {"doubts": ["The top moves distant atoms of the slab by up to 0.47 Å, so its energy may include a change of the face itself."]}, "run_times": ["a search for a fragment's poses with the learned potential PET-MAD (90 atoms): 359 s on 16 vCPUs (AMD EPYC).", "a search for a step's saddles with the learned potential PET-MAD, 2 runs (91 atoms): 3,201 to 4,463 s each on 16 vCPUs (AMD EPYC).", "rev-vdW-DF2 search for a saddle and its ends in our DFT code, with the learned potential PET-MAD choosing the steps, 2 runs (91 atoms): 1,676 to 3,357 s each on 16 vCPUs (AMD EPYC).", "rev-vdW-DF2 relaxation of a slab in our DFT code (84 atoms): 23 s on 16 vCPUs (AMD EPYC).", "rev-vdW-DF2 single point on a slab in our DFT code, with a search for lower electronic states, 3 runs (84 to 91 atoms): 16 to 851 s each on 16 vCPUs (AMD EPYC, Intel Xeon).", "r²SCAN+rVV10 single point on a slab in our DFT code, with a search for lower electronic states, 2 runs (84 to 91 atoms): 92 to 133 s each on 16 vCPUs (AMD EPYC).", "optB88-vdW single point on a slab in our DFT code, with a search for lower electronic states, 2 runs (84 to 91 atoms): 29 to 111 s each on 16 vCPUs (AMD EPYC, Intel Xeon).", "RPBE single point on a slab in our DFT code, with a search for lower electronic states, 2 runs (84 to 91 atoms): 41 to 43 s each on 16 vCPUs (AMD EPYC, Intel Xeon).", "searches for saddles and their ends with a learned potential, and not DFT (91 atoms): 26 s on one shared H100.", "rev-vdW-DF2 force constants of an adsorbate by finite differences in our DFT code, 2 runs (91 atoms): 199 to 288 s each on 16 vCPUs (AMD EPYC)."]}